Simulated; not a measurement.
{"fragment": "AlH(N(CH3)2)2", "formula": "AlC4H13N2", "face": "NiAl(100)", "about": "Part of a network of reactions for the thermal atomic layer deposition of NiAl on itself. The slab was cut from the crystal at rev-vdW-DF2's lattice (a = 2.881 Å), and is 8.6 Å thick, with its lowest 57% of atoms held and Al outermost. In rev-vdW-DF2 its surface energy is 26% above that of the lowest face that was tried, (110), at chemical potentials midway between those of the film's equilibria with its two neighbouring solids. In rev-vdW-DF2's tests of this slab with Cl, CO and an adatom, a finer k-mesh than the energies' moved an energy of adsorption by up to 0.02 eV (1.4%), a wider cell (where the site was the same) by 0.007 eV (0.4%), and more held layers by 0.03 eV (1.9%), where the percentages are of those energies' mean size.", "method": "Plane-wave PAW DFT. rev-vdW-DF2 made the structures and vibrations, from starts that learned potentials proposed, and r²SCAN+rVV10, optB88-vdW and RPBE are single points on those structures. optB88-vdW is close kin to rev-vdW-DF2, so their agreement shows little, and RPBE has no dispersion, so it binds large fragments too weakly. A star marks what is adsorbed. Each fragment is alone in its cell on a clean face, where a film that grows is crowded and rough. Energies are electronic, with no zero-point energy unless they say so. The slab is Al48Ni36, with its lowest 48 atoms held, in a cell of 1.00 nm² by 25 Å, with a dipole correction. Its k-mesh is 2×2 shifted for structures and 3×3 shifted for energies, which are extrapolated from a Gaussian smearing of 0.2 eV. Each energy had a search for lower electronic states. rev-vdW-DF2's also tested for a magnet, and the other methods have spin only where it found one. Free molecules and solids were relaxed in rev-vdW-DF2 too, in cells and meshes of their own, and each method has one cutoff for them and the slab. Atoms count as bonded within 1.22 times the sum of their covalent radii plus 0.1 Å, and hollows of different stacking aren't told apart. Wavenumbers are with the slab held still, so by the reduced mass the stretch of a bond to one of its atoms is too low, by up to about half where that atom is much the lighter.", "search": "The learned potential PET-MAD relaxed 112 starts, which were made by docking it at random sites. It then tried 96 changes to the lowest. Another learned potential relaxed 144 more starts. DFT relaxed 2 of the proposed structures.", "known_errors": ["Against 9 binding energies of H, O and small molecules on Ru, Rh and Ir, derived from measurements, the mean absolute error was 0.33 eV (29% of the mean size) in rev-vdW-DF2, 0.49 (43%) in r²SCAN+rVV10, 0.33 (29%) in optB88-vdW and 0.29 (25%) in RPBE. In rev-vdW-DF2, all of them were too strong. RPBE's error is mostly that of NH₃ and two alkanes, which it binds too weakly or not at all. In rev-vdW-DF2, 7 differences between them of over 0.2 eV (0.61 on average) were 25% off, and 100% had the right sign. So rev-vdW-DF2 missed our pass mark (0.2 eV and 25%, with differences under 50% off and 85% right in sign). Trends between faces are barely tested. No measured case had a halogen, a precursor or a large ligand, or was on Mo or a compound.", "In all 26 whole reactions that were checked against tabulated enthalpies (of metal halides, carbonyls and RuO₄), all four methods put the way from the gaseous precursor to the film too far uphill, by a mean 1.6 to 1.9 eV a molecule (47% to 57% of the mean size). Their spread doesn't show this error, and how it's shared among the steps is unknown.", "A random 75 early fragments were searched again, about three times as hard and from another seed. In rev-vdW-DF2 that found a state over 0.1 eV lower (3% of a mean formation energy) in 6 of them, by at most 0.8 eV. The larger ones among them had had about 50 to 65 starts on PET-MAD, where later ones have 112."], "first_starts_that_became_something_else_on_PET-MAD": {"Al(N(CH3)2)2* + H*": 4, "AlH(N(CH3)2)* + N(CH3)2*": 2}, "adsorption_energy_eV": {"reaction": "AlH(N(CH3)2)2(g) → AlH(N(CH3)2)2*", "rev-vdW-DF2": -3.45, "r²SCAN+rVV10": -3.7, "optB88-vdW": -3.53, "RPBE": -1.95, "range": "1.75 eV, 55% of their mean size (0.25 eV without RPBE)", "signs": "agree"}, "formation_energy_eV": {"reaction": "Al(solid) + 4 CH4(g) + 2 NH3(g) → AlH(N(CH3)2)2* + 4.5 H2(g)", "rev-vdW-DF2": 0.21, "r²SCAN+rVV10": 0.52, "optB88-vdW": -0.16, "RPBE": 2.61, "range": "2.77 eV, 317% of their mean size (0.68 eV without RPBE)", "signs": "differ"}, "desorption": {"about": "Whole, by detailed balance with an ideal gas, assuming that every collision sticks with no barrier, on 15 sites a nm². It may react sooner. The adsorbate's atoms vibrate harmonically on a rigid slab, with imaginary modes and those under 50 cm⁻¹ raised to that, which understates the entropy of what is loosely bound.", "°C": [200, 300, 400], "rev-vdW-DF2_zero_point_change_on_adsorbing_eV": 0.05, "free_energy_of_adsorption_at_10_Pa_eV": {"rev-vdW-DF2": [-1.87, -1.55, -1.23], "r²SCAN+rVV10": [-2.12, -1.8, -1.49], "optB88-vdW": [-1.96, -1.64, -1.32], "RPBE": [-0.37, -0.05, 0.27]}, "log10_rate_constant_per_s": {"rev-vdW-DF2": [-16.0, -9.8, -5.4], "r²SCAN+rVV10": [-18.7, -12.0, -7.3], "optB88-vdW": [-17.0, -10.6, -6.1], "RPBE": [-0.1, 3.4, 5.8], "range": [18.6, 15.4, 13.1], "range_without_RPBE": [2.7, 2.2, 1.9]}}, "in_rev-vdW-DF2": {"bonded": "Al to 3 Al; N to 1 Al (×2)", "bonds_to_the_slab_Å": {"Al1–Al(s)": [2.54, 3.13, 3.13], "N6–Al(s)": [2.01], "N15–Al(s)": [2.01]}, "own_bonds_Å": {"Al1–N6": 2.01, "C2–N6": 1.48, "N6–C7": 1.49, "Al1–N15": 2.02, "C11–N15": 1.49, "N15–C16": 1.48, "Al1–H20": 1.61}, "bader_charge_e": "not given, as its basins were doubtful", "work_function_eV": {"clean": 4.22, "with_it": 3.65}, "largest_move_of_a_slab_atom_Å": 0.19, "wavenumbers_cm-1": "77 95 101 135 170 195 211 215 229 243 253 254 273 283 297 323 336 434 465 468 495 578 690 872 876 1006 1007 1071 1074 1079 1083 1136 1138 1191 1192 1377 1378 1404 1406 1406 1420 1425 1428 1432 1438 1440 1445 1776 2882 2884 2887 2889 2940 2943 2951 2955 2966 2967 2970 2977", "poses_and_their_eV_above_it_on_the_structures_mesh": [["Al to 3 Al; N to 1 Al (×2)", 0.0], ["Al to 4 Al and 1 Ni; N to 1 Al (×2); H to 1 Al", 0.03]], "structure_Å": "Al1 0.00 0.00 2.36; C2 1.30 2.60 2.88; H3 0.50 3.19 2.40; H4 1.02 2.41 3.93; H5 2.22 3.22 2.86; N6 1.51 1.32 2.17; C7 2.65 0.64 2.84; H8 3.58 1.22 2.69; H9 2.79 -0.37 2.42; H10 2.45 0.54 3.92; C11 -2.69 -0.44 2.85; H12 -3.77 -0.27 2.70; H13 -2.47 -0.45 3.93; H14 -2.43 -1.42 2.44; N15 -1.90 0.63 2.17; C16 -2.21 1.90 2.88; H17 -1.88 1.83 3.93; H18 -1.70 2.75 2.40; H19 -3.29 2.11 2.86; H20 0.08 -0.36 3.93; Al(s) 0.23 -1.13 0.10; Al(s) 1.72 1.41 0.17; Al(s) -2.14 0.64 0.17"}, "run_times": ["a search for a fragment's poses with the learned potential PET-MAD (104 atoms): 801 s on 16 vCPUs (Intel Xeon).", "relaxations with a learned potential, and not DFT (104 atoms): 33 s on one shared H100.", "rev-vdW-DF2 relaxation of a slab, 3 runs (84 to 104 atoms): 53 to 132 s each on 16 vCPUs (Intel Xeon).", "rev-vdW-DF2 single point on a slab, with a search for lower electronic states, 4 runs (84 to 104 atoms): 25 to 815 s each on 16 vCPUs (AMD EPYC, Intel Xeon).", "r²SCAN+rVV10 single point on a slab, with a search for lower electronic states, 2 runs (84 to 104 atoms): 214 to 362 s each on 16 vCPUs (Intel Xeon).", "optB88-vdW single point on a slab, with a search for lower electronic states, 2 runs (84 to 104 atoms): 37 to 41 s each on 16 vCPUs (AMD EPYC).", "RPBE single point on a slab, with a search for lower electronic states, 2 runs (84 to 104 atoms): 28 to 58 s each on 16 vCPUs (AMD EPYC, Intel Xeon).", "rev-vdW-DF2 force constants of an adsorbate by finite differences in the DFT code, 4 runs (104 atoms): 363 to 943 s each on 16 vCPUs (AMD EPYC, Intel Xeon)."]}